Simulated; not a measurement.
{"formula": "Cs4PuBr6", "space_group": "Cmce", "property": "magnetic ground state among collinear orders", "method": {"name": "r²SCAN+U (U = 1 eV on Pu)", "program": "dft", "known_error": "Our tests don't give its error for the magnetic order of a compound of Np or Pu, and it can choose the wrong order, or give one to a crystal that really has none."}, "notes": ["The moments are spins alone, and a site's is that within a sphere whose radius is about 0.4 of its atom's shortest bond.", "The values with spin–orbit coupling rest on a further run, with no atom moved and the spins started along c. All the others leave it out. A small change in an actinide's spin doesn't show that the coupling matters little.", "In our tests, r²SCAN+U put plutonium's dihalides, Pu₂Cl₅ and Pu₂Br₅ 40 to 110 meV per atom below mixtures of the metal and the trihalide. That is doubtful, since a study of the phase diagram of Pu and PuCl₃ found no lower chloride (Los Alamos report LADC-5728).", "The moments on plutonium are the spins alone, without the orbital moment, which opposes the spin and is usually as large or larger. The real moments on plutonium, and their order, may be quite different, or they may vanish. With five 5f electrons plutonium's real moment is about 1 μB at most, and with six it is zero, so a larger spin here doesn't mean a larger real moment.", "The ground state's two gaps alone don't show whether spin–orbit coupling has inverted the bands.", "With spin–orbit coupling a gap in r²SCAN+U is usually too narrow, unless the bands are inverted, so it needn't be nearer the real one than the gap without."], "caution": "Some of these results are doubtful; see the notes after them.", "values": {"magnetic_order": "ferromagnetic", "kind_of_order_is_decided_in_this_method": false, "net_moment_μB_per_formula_unit": 6.0, "magnetisation_T": 0.14, "site_moments_μB": {"Pu": 5.59}, "with_spin_orbit": {"sizes_of_spin_moments_μB": {"Pu": 5.43}, "net_spin_moment_μB_per_formula_unit": 5.87}, "without_it_on_the_same_k_points": {"sizes_of_spin_moments_μB": {"Pu": 5.59}, "net_spin_moment_μB_per_formula_unit": 6.0}, "list_of_orders": [{"order": "parallel spins", "energy_meV_per_magnetic_atom": 0}, {"order": "spins opposed in all of the Pu–Pu pairs at 8.34 Å and none at 8.79 Å", "energy_meV_per_magnetic_atom": 0.2}, {"order": "spins opposed in half of the Pu–Pu pairs at 8.34 Å and half at 8.79 Å", "energy_meV_per_magnetic_atom": 0.2}, {"order": "spins opposed in all of the Pu–Pu pairs at 8.34 Å and all at 8.79 Å", "energy_meV_per_magnetic_atom": 0.2}]}, "structure": {"cell": {"a": 14.474, "b": 13.368, "c": 9.982}, "sites": [["Cs", "8e", 0.25, 0.1086, 0.25], ["Cs", "8f", 0, 0.1817, 0.6181], ["Pu", "4a", 0, 0, 0], ["Br", "8f", 0, 0.0782, 0.2863], ["Br", "16g", 0.1503, 0.1452, 0.9148]], "relaxed_in": "r²SCAN+U (U = 1 eV on Pu)", "starting_structure": "a calculated one from the Alexandria database"}, "ground_state": {"method": "r²SCAN+U", "program": "dft", "energy_above_hull_meV_per_atom": 0}, "notes_on_the_results": {"notes": ["By their coarse meshes of k-points, the list's energies can be several meV off.", "The crystal's relaxation moved far from the starting structure.", "The crystal's relaxation began in space group P4/mnc with 22 atoms in the primitive cell, and didn't keep that symmetry.", "The lowest calculated mixture of competing phases rests on the fitted energy of Pu, with which that metal's compounds can be off by 1 eV for each of its atoms. Alloys and other metal-rich compounds of Pu are left out in r²SCAN+U, and one of them might lower the mixture.", "The magnetic order is undecided, since the lowest states are too close to rank with confidence. One of them has opposed spins and no net moment, and the values are for another. The spins lie 8.3 Å or more apart and hardly couple, so they would be paramagnetic at all but the lowest temperatures.", "This is the lowest state found from eight collinear starts. The list's distances and energies, per Pu, are from rougher runs with fewer k-points, on the structure relaxed from parallel spins. The gap depends on the order: in r²SCAN+U and on the same k-points, another state, with opposed spins and no net moment, has a gap that is 0.06 eV wider. The list leaves out further states, from +1.1 up.", "The electrons with a U may settle in several states, and this is the lowest that a search found in this cell. The orbitals with a U have less symmetry than the starting structure, and the atoms were free to follow. An order of f orbitals can distort a crystal far more here than it really does."]}}